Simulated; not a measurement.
{"formula": "Sn2TeS3", "space_group": "C2/m", "property": "point defect", "of": {"defect": "Te vacancy"}, "method": {"name": "DD-RSH-CAM supercell at one k-point, with the atoms held where r²SCAN+rVV10 left them after a search in PBEsol, and corrected for its size", "program": "VASP 6.6.1, with our DFT code for the band gap and the permittivities, and pydefect 0.10.1 for the correction", "known_error": "Seven anion vacancies' levels were 0.2 eV from measured ones on average."}, "notes": ["Charges from +2 to 0 were calculated, in a supercell of 48 atoms whose images lie 11.8 Å apart. There, at one mean-value k-point, away from Γ, VASP relaxed six defect structures with PBEsol, and then, with r²SCAN+rVV10, the best at each charge that the defect held. A relaxation stops, often at its first step in the second functional, once it is predicted to gain under 4 meV more in the first or 8 meV in the second, and that gain is counted. One that runs out of steps may have up to 50 meV left. The size correction (after Kumagai and Oba) uses a static permittivity of 8 to 20 by axis.", "The remaining notes are on the crystal's structure and ground state.", "Without spin–orbit coupling, a narrow gap in r²SCAN+rVV10 of a compound of Sb, Te, Hg or Tl can be too wide as well as too narrow."], "caution": "Some of these results are doubtful; see the notes after them.", "values": {"host_band_gap_eV": 1.23, "stable_charges": null, "transition_levels": [{"charges": "+2/+1", "above_valence_band_eV": null, "below_conduction_band_eV": null}, {"charges": "+1/0", "above_valence_band_eV": null, "below_conduction_band_eV": null}]}, "structure": {"cell": {"a": 12.514, "b": 7.539, "c": 9.026, "beta": 133.59}, "sites": [["Sn", "4g", 0, 0.2456, 0], ["Sn", "4i", 0.2509, 0, 0.4963], ["Te", "4i", 0.4339, 0, 0.1658], ["S", "4i", 0.0287, 0, 0.8306], ["S", "8j", 0.2196, 0.2469, 0.6673]], "relaxed_in": "r²SCAN+rVV10", "starting_structure": "a calculated one from the Open Quantum Materials Database"}, "ground_state": {"method": "r²SCAN+rVV10", "program": "our DFT code", "energy_above_hull_meV_per_atom": 40, "magnetic_order": "none"}, "notes_on_the_results": {"notes": ["VASP then ran DD-RSH-CAM on two of the defect's structures and on the perfect cell, with the atoms held. Those are the states that were stable in r²SCAN or might become so, and the hybrid hasn't tested any other charge. The valence-band top is the perfect cell's highest level, moved by r²SCAN's step from its k-point to the true top, and the gap of 1.2 eV is DD-RSH-CAM's by our DFT code. These values leave out spin–orbit coupling, which hardly changes the ground state's gap. DD-RSH-CAM's share of exact exchange falls from 100% at short range to 11% at long range, which is the inverse of the crystal's electronic permittivity, and is half way between at 0.4 Å.", "As the Fermi level rises through the gap, the defect's charge seems to go from +2 to +1, then 0. (+2/+1) isn't settled: at a charge of +1, not every starting structure settled in the search for a distortion that traps its electron. (+1/0) isn't settled: at a charge of +1, not every starting structure settled in the search for a distortion that traps its electron. It isn't known whether the defect can turn negative.", "Counting from the valence-band top, the study from r²SCAN+rVV10's energies, in HSE06's gap of 1.1 eV, has (+2/+1) not settled; (+1/0) not settled. Not all of that study's levels are settled.", "At a charge of +2, its 3 nearest Sn (at first 2.88 Å away) move about 0.3 Å outwards.", "In DD-RSH-CAM some of the charge is in a band at a charge of +1, so that state is left out.", "These further numbers aren't settled. A state at a charge of +1 isn't counted, since some of the charge is in a band. If it is counted, then by DD-RSH-CAM's own states, at +2 and +1, (+2/+1) lies 0.37 eV below the conduction-band bottom. The energy of so spread an electron depends on the cell. At its one k-point, the perfect crystal's lowest empty level lies 0.04 eV above the conduction-band bottom, and the electron gains up to 0.20 eV by exchange with itself.", "The study in r²SCAN has these doubts, which the hybrid hasn't tested. With the Fermi level at the conduction-band bottom, S on Te's site and a distant vacancy of S together cost 0.7 eV less, so there this vacancy may turn into such a pair.", "The remaining notes are on the crystal's structure and ground state.", "The crystal's relaxation moved far from the starting structure.", "The crystal's relaxation began in space group P-1 with 12 atoms in the primitive cell, and ended within 0.03 Å of the higher symmetry of space group C2/m."]}, "run_times": {"this_property": ["Our DFT code, r²SCAN DFPT permittivity and Born charges with their ground state (12 atoms, 80 k-points, further k-points of its own for the field's response): 50 s on 16 vCPUs (AMD EPYC).", "Our DFT code, RPA@r²SCAN dielectric matrix at one q-point with its ground state (12 atoms, 2 k-points, 1,286 empty bands, 150 eV screening cutoff): 14 s on 16 vCPUs (AMD EPYC).", "Our DFT code, DD-RSH-CAM single point (12 atoms, 4×4×4 k-mesh): 1.9 min on 32 vCPUs (Intel Xeon).", "Our DFT code, DD-RSH-CAM's screened stand-in single point with band energies (12 atoms, 4×4×4 k-mesh, bands at 4 k-points): 5.3 min on 32 vCPUs (Intel Xeon).", "Our DFT code, r²SCAN single point (12 atoms, 36 k-points): 10 s on 4 vCPUs (AMD EPYC).", "Our DFT code, r²SCAN single point (12 atoms, 5×5×5 k-mesh): 8 s on 16 vCPUs (AMD EPYC).", "Our DFT code, r²SCAN single point with band energies, 2 runs (12 atoms, 80 k-points): 12 s (bands at 53 k-points) and 18 s (bands at 247 k-points) on 16 vCPUs (AMD EPYC).", "Our DFT code, r²SCAN single point with band energies (12 atoms, 4×4×4 k-mesh, bands at 4 k-points): 14 s on 4 vCPUs (AMD EPYC).", "Our DFT code, HSE06 single point with band energies (12 atoms, 4×4×4 k-mesh, bands at 4 k-points): 2.6 min on 32 vCPUs (Intel Xeon).", "Our DFT code, r²SCAN DFPT Γ-point phonons, permittivity and Born charges with their ground state (12 atoms, 80 k-points, further k-points of its own for the field's response): 73 s on 16 vCPUs (AMD EPYC).", "pydefect, finite-size charge corrections, 6 runs: 2 to 4 s each on 4 vCPUs, summing to 16 s.", "Its runs, timed or not, include those on the perfect crystal, and the semilocal search for the defect's structures."]}}